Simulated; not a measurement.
{"formula": "Cu4Au2Ga", "space_group": "Cmmm", "property": "electric field gradients and quadrupole couplings", "method": {"name": "r²SCAN", "program": "dft", "known_error": "These runs use's own PAW data, which differ from the ground state's."}, "notes": ["The gradients are for atoms at rest. Vzz is the tensor's principal value of largest size. A coupling is the size of eQVzz/h, for the isotope's tabulated quadrupole moment Q (Stone, IAEA, INDC(NDS)-0833, 2021). A site's number counts its element's sites in the structure's order.", "Spin–orbit coupling is left out, which can move the gradients at and beside Au. In our tests it moved some heavy elements' by next to nothing, and Bi's in Bi₂Se₃ by over half."], "caution": "Some of these results are doubtful; see the notes after them.", "values": {"sites": {"Cu1": {"Vzz_1e21_V_per_m2": -1.78, "asymmetry": 0.35, "isotope": "63Cu", "quadrupole_coupling_size_MHz": 9.47, "highest_NQR_line_MHz": 4.83}, "Cu2": {"Vzz_1e21_V_per_m2": 1.94, "asymmetry": 0.8, "isotope": "63Cu", "quadrupole_coupling_size_MHz": 10.3, "highest_NQR_line_MHz": 5.7}, "Au": {"Vzz_1e21_V_per_m2": 17.7, "asymmetry": 0.55, "Vzz_axis": "along c", "isotope": "197Au", "quadrupole_coupling_size_MHz": 234, "highest_NQR_line_MHz": 123}, "Ga": {"Vzz_1e21_V_per_m2": -5.62, "asymmetry": 0.04, "isotope": "69Ga", "quadrupole_coupling_size_MHz": 23.2, "highest_NQR_line_MHz": 11.6}}}, "structure": {"cell": {"a": 6.957, "b": 7.988, "c": 3.605}, "sites": [["Cu", "4e", 0.25, 0.25, 0], ["Cu", "4j", 0, 0.2247, 0.5], ["Au", "4h", 0.297, 0, 0.5], ["Ga", "2a", 0, 0, 0]], "relaxed_in": "r²SCAN", "starting_structure": "a calculated one from the Alexandria database"}, "ground_state": {"method": "r²SCAN", "program": "dft", "energy_above_hull_meV_per_atom": 70, "magnetic_order": "none"}, "notes_on_the_results": {"notes": ["By Löwdin's projections in the DFT code, Au's d orbitals hold 9.70 electrons, and dxy + dx²−y² − (dxz + dyz)/2 − dz² is −0.02, with z along the axis of Vzz. These counts move charge from anions to cations, so they compare only between sites with like neighbours, and to about 0.03 electron. A positive imbalance makes Vzz more positive, but uneven p orbitals, which aren't counted, often outweigh it.", "The gradient at Au is less sure than the known error says. Those of linear gold(I) were 11 to 38% too small, and those of square-planar gold(III) up to 1.9 mm/s off, most of all where the measured one is near zero.", "At Cu1, Cu2 and Ga, a coarser mesh of k-points may change the gradient by up to a quarter, or by 0.04 × 10²¹ V/m² where it is small.", "Where the asymmetry is near 1, Vzz's sign and axis say little."]}, "run_times": {"this_property": ["r²SCAN single point with electric field gradients (7 atoms, 4,096 k-points): 76 s on 4 vCPUs (Intel Xeon).", "r²SCAN single point with electric field gradients on a coarser k-mesh as a check (7 atoms, 1,782 k-points): 55 s on 4 vCPUs (Intel Xeon).", "r²SCAN single point (7 atoms, 882 k-points): 32 s on 4 vCPUs (AMD EPYC).", "Together these used 11 vCPU-minutes."]}}